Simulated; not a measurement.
{"formula": "BaTaF7", "space_group": "Pa-3", "property": "point defect", "of": {"defect": "Mo on Ta's site"}, "method": {"name": "DD-RSH-CAM supercell at one k-point, with the atoms held where r²SCAN left them after a search in PBEsol, and corrected for its size", "program": "VASP 6.6.1, with our DFT code for the band gap and the permittivities, and pydefect 0.10.1 for the correction", "known_error": "Seventeen donors' levels were 0.19 eV from measured ones on average, but the six deeper than 0.1 eV were 0.4 off and the worst 1.7."}, "notes": ["Charges from +1 to −1 were calculated, in a supercell of 72 atoms whose images lie 9.9 Å apart. There, at one mean-value k-point, away from Γ, VASP relaxed twelve defect structures with PBEsol, and then, with r²SCAN, the best at each charge that the defect held. A relaxation stops, often at its first step in the second functional, once it is predicted to gain under 4 meV more in the first or 8 meV in the second, and that gain is counted. One that runs out of steps may have up to 50 meV left. The size correction (after Kumagai and Oba) uses a static permittivity of 10.0.", "Where Mo has a partly filled d or f shell, its levels are less sure, since its structures and spins come from semilocal functionals, and a hybrid too can misplace such a shell.", "Each charge's spin was chosen at a k-point that splits degenerate levels, and in PBEsol unless another came close there, so a higher one may be the true one. Only the nearest neighbours are listed, so longer bonds may be left out.", "The remaining notes are on the crystal's structure and ground state.", "The gap of a halide in r²SCAN is typically 25 to 35% too narrow, by our tests."], "caution": "Some of these results are doubtful; see the notes after them.", "values": {"host_band_gap_eV": 11.71, "stable_charges": [1, 0, -1], "transition_levels": [{"charges": "+1/0", "above_valence_band_eV": 5.62, "below_conduction_band_eV": 6.09}, {"charges": "0/-1", "above_valence_band_eV": 7.13, "below_conduction_band_eV": 4.58}]}, "structure": {"cell": {"a": 9.908}, "sites": [["Ba", "4a", 0, 0, 0], ["Ba", "4b", 0.5, 0.5, 0.5], ["Ta", "8c", 0.2234, 0.2234, 0.2234], ["F", "8c", 0.3358, 0.3358, 0.3358], ["F", "24d", 0.0529, 0.1178, 0.2561], ["F", "24d", 0.1008, 0.1348, 0.7747]], "relaxed_in": "r²SCAN", "starting_structure": "a calculated one from the Materials Project"}, "ground_state": {"method": "r²SCAN", "program": "our DFT code", "energy_above_hull_meV_per_atom": 0, "magnetic_order": "none"}, "notes_on_the_results": {"notes": ["VASP then ran DD-RSH-CAM on three of the defect's structures and on the perfect cell, with the atoms held. Those are the states that were stable in r²SCAN or might become so, with any other spin that lay lowest in PBEsol but that neither of the two could hold, and the hybrid hasn't tested any other charge. The valence-band top is the perfect cell's highest level, moved by r²SCAN's step from its k-point to the true top, and the gap of 11.7 eV is DD-RSH-CAM's by our DFT code. These values leave out spin–orbit coupling, which narrows the ground state's gap by 0.06 eV. DD-RSH-CAM's share of exact exchange falls from 100% at short range to 40% at long range, which is the inverse of the crystal's electronic permittivity, and is half way between at 0.3 Å. Where a band edge is made of d levels whose shell isn't full, DD-RSH-CAM's gap can be far too wide: by 1 to 3 eV in the monoxides from MnO to NiO (Liu et al., 2020, J. Phys.: Condens. Matter 32, 015502). In our tests it is 0.7 eV too wide in TiO₂, whose shell is empty, and in LiCoO₂, whose cobalt has no moment, it is 6.5 eV where HSE06 gives 4.2.", "As the Fermi level rises through the gap, the defect's charge goes from +1 to 0, then −1. (+1/0) lies 5.62 eV above the valence-band top and 6.09 eV below the conduction-band bottom. (0/−1) lies 7.13 eV above the valence-band top and 4.58 eV below the conduction-band bottom.", "Counting from the valence-band top, the study from r²SCAN's energies, in HSE06's gap of 8.1 eV, has (+1/0) at 4.08 eV; (0/−1) at 5.34 eV. That puts (+1/0) 3.98 eV and (0/−1) 2.72 eV below HSE06's conduction-band bottom.", "At a charge of +1, it has 7 F at 1.85 to 1.94 Å, where Ta had 7 F at 1.93 to 2.01 Å. At a charge of 0, with one unpaired electron and 94% of the atoms' spin on one Mo, it has 7 F at 1.91 to 1.99 Å, where Ta had 7 F at 1.93 to 2.01 Å. At a charge of −1, with two unpaired electrons and 95% of the atoms' spin on one Mo, it has 7 F at 1.98 to 2.04 Å, where Ta had 7 F at 1.93 to 2.01 Å.", "At a charge of +1, DD-RSH-CAM leaves a force of 0.7 eV/Å, net of any in the perfect cell, on an atom, so that state might gain up to some tenths of an eV by relaxing.", "The remaining notes are on the crystal's structure and ground state.", "Learned potentials relaxed some other structures of this formula and put them higher, and DFT didn't calculate them, so one may still be lower."]}, "run_times": {"this_property": ["Our DFT code, r²SCAN DFPT permittivity and Born charges with their ground state (72 atoms, 3×3×3 k-mesh, further k-points of its own for the field's response): 47 s on 16 vCPUs (AMD EPYC).", "Our DFT code, RPA@r²SCAN dielectric matrix at one q-point with its ground state (72 atoms, 1 k-point, 4,057 empty bands, 100 eV screening cutoff): 12 min on 16 vCPUs (Intel Xeon).", "Our DFT code, DD-RSH-CAM single point (72 atoms, 2×2×2 k-mesh): 8.4 min on 32 vCPUs (Intel Xeon).", "Our DFT code, DD-RSH-CAM's screened stand-in single point with band energies (72 atoms, 2×2×2 k-mesh, bands at 2 k-points): 12 min on 32 vCPUs (Intel Xeon).", "Our DFT code, r²SCAN single point (72 atoms, 3×3×3 k-mesh): 11 s on 16 vCPUs (AMD EPYC).", "Our DFT code, HSE06 single point with band energies (72 atoms, 2×2×2 k-mesh, bands at 2 k-points): 5.7 min on 32 vCPUs (AMD EPYC).", "Our DFT code, r²SCAN single point with band energies (72 atoms, 3×3×3 k-mesh, bands at 4 k-points): 15 s on 16 vCPUs (AMD EPYC).", "Our DFT code, r²SCAN DFPT Γ-point phonons, permittivity and Born charges with their ground state (72 atoms, 3×3×3 k-mesh, further k-points of its own for the field's response): 5.8 min on 16 vCPUs (AMD EPYC).", "pydefect, finite-size charge corrections, 13 runs: 2 to 3 s each on 4 vCPUs (Intel Xeon), summing to 27 s.", "Its runs, timed or not, include those on the perfect crystal, and the semilocal search for the defect's structures."]}}